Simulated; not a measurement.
{"formula": "RbIO2F2", "space_group": "Pca2_1", "property": "Raman spectrum", "method": {"name": "harmonic modes at Γ, from force constants, Born charges and Raman tensors by perturbation theory in r²SCAN, with Placzek's formula for a powder's areas at 532 nm and 300 K, off resonance", "program": "The DFT code, with our own scripts for the modes, their symmetries and their areas", "known_error": "In our tests on 40 insulators, half of 110 measured Raman lines were met within 1.4%, and nine in ten within 7%; the line of largest area was the one that is measured strongest in 8 of 10 crystals (whose spectra we took from memory), and no efficiency was set against a measured one."}, "notes": ["Strongest means of largest area. Widths aren't calculated, and a narrow line may stand taller.", "Only a few kinds of bond are examined in naming a mode's motion, so it may also stretch others.", "Stability away from Γ wasn't calculated.", "The values leave out spin–orbit coupling.", "The remaining notes are on the crystal's structure and ground state.", "The gap of a halide in r²SCAN is typically 25 to 35% too narrow, by our tests.", "With spin–orbit coupling a gap in r²SCAN is usually too narrow, so it needn't be nearer the real one than the gap without."], "caution": "Some of these results are doubtful; see the notes after them.", "values": {"lines_allowed_by_symmetry": 69, "strongest_line_cm-1": 812, "strongest_line_percent_of_area": 25, "strongest_line_efficiency_1e-9_per_cm_per_sr": 230, "total_efficiency_1e-9_per_cm_per_sr": 900, "lines": [{"frequency_cm-1": 28, "symmetry": "A2", "area_percent_of_strongest": null, "kinetic_energy_and_motion": "Rb 33%, I 28%, O 27%"}, {"frequency_cm-1": 41, "symmetry": "A1", "area_percent_of_strongest": null, "kinetic_energy_and_motion": "Rb 60%, I 20%"}, {"frequency_cm-1": 46, "symmetry": "A1", "area_percent_of_strongest": null, "kinetic_energy_and_motion": "I 54%, O 23%, F 16%; shifts IO₂F₂ groups"}, {"frequency_cm-1": 46, "symmetry": "B1", "area_percent_of_strongest": null, "kinetic_energy_and_motion": "I 40%, Rb 22%, F 20%; shifts IO₂F₂ groups"}, {"frequency_cm-1": 50, "symmetry": "A2", "area_percent_of_strongest": 4, "kinetic_energy_and_motion": "O 53%, I 31%"}, {"frequency_cm-1": 54, "symmetry": "B2", "area_percent_of_strongest": 4, "kinetic_energy_and_motion": "Rb 76%"}, {"frequency_cm-1": 60, "symmetry": "B2", "area_percent_of_strongest": "<1", "kinetic_energy_and_motion": "F 53%, Rb 19%, O 16%; turns IO₂F₂ groups"}, {"frequency_cm-1": 61, "symmetry": "A2", "area_percent_of_strongest": "<1", "kinetic_energy_and_motion": "I 52%, Rb 17%, F 16%; shifts IO₂F₂ groups"}, {"frequency_cm-1": 62, "symmetry": "B1", "area_percent_of_strongest": "<1", "kinetic_energy_and_motion": "F 44%, I 25%, Rb 25%"}, {"frequency_cm-1": 69, "symmetry": "A1", "area_percent_of_strongest": 18, "kinetic_energy_and_motion": "Rb 61%, I 19%"}, {"frequency_cm-1": 73, "symmetry": "A2", "area_percent_of_strongest": 3, "kinetic_energy_and_motion": "Rb 52%, I 29%, F 15%"}, {"frequency_cm-1": 74, "symmetry": "B1", "area_percent_of_strongest": 2, "kinetic_energy_and_motion": "Rb 61%, I 20%"}, {"frequency_cm-1": 75, "symmetry": "B2", "area_percent_of_strongest": "<1", "kinetic_energy_and_motion": "Rb 63%, F 23%"}, {"frequency_cm-1": 77, "symmetry": "A1", "area_percent_of_strongest": 15, "kinetic_energy_and_motion": "I 40%, Rb 31%, F 22%; shifts IO₂F₂ groups"}, {"frequency_cm-1": 82, "symmetry": "B1", "area_percent_of_strongest": "<1", "kinetic_energy_and_motion": "Rb 77%"}, {"frequency_cm-1": 84, "symmetry": "A2", "area_percent_of_strongest": "<1", "kinetic_energy_and_motion": "Rb 39%, F 37%, O 19%"}, {"frequency_cm-1": 84, "symmetry": "B2", "area_percent_of_strongest": "<1", "kinetic_energy_and_motion": "I 43%, F 24%, O 24%; shifts IO₂F₂ groups"}, {"frequency_cm-1": 86, "symmetry": "A1", "area_percent_of_strongest": "<1", "kinetic_energy_and_motion": "Rb 75%"}, {"frequency_cm-1": 91, "symmetry": "A2", "area_percent_of_strongest": "<1", "kinetic_energy_and_motion": "Rb 56%, F 27%"}, {"frequency_cm-1": 92, "symmetry": "B1", "area_percent_of_strongest": 1, "kinetic_energy_and_motion": "F 48%, Rb 33%; turns IO₂F₂ groups"}, {"frequency_cm-1": 98, "symmetry": "B2", "area_percent_of_strongest": 2, "kinetic_energy_and_motion": "F 50%, Rb 28%"}, {"frequency_cm-1": 99, "symmetry": "A2", "area_percent_of_strongest": "<1", "kinetic_energy_and_motion": "Rb 59%, F 21%"}, {"frequency_cm-1": 101, "symmetry": "B2", "area_percent_of_strongest": "<1", "kinetic_energy_and_motion": "Rb 53%, I 25%, F 16%"}, {"frequency_cm-1": 104, "symmetry": "B1", "area_percent_of_strongest": "<1", "kinetic_energy_and_motion": "I 43%, F 28%, O 19%; shifts IO₂F₂ groups"}, {"frequency_cm-1": 106, "symmetry": "A1", "area_percent_of_strongest": 17, "kinetic_energy_and_motion": "F 61%, Rb 20%, O 19%; turns IO₂F₂ groups"}, {"frequency_cm-1": 113, "symmetry": "A1", "area_percent_of_strongest": 3, "kinetic_energy_and_motion": "O 69%; turns IO₂F₂ groups"}, {"frequency_cm-1": 115, "symmetry": "A2", "area_percent_of_strongest": "<1", "kinetic_energy_and_motion": "F 41%, I 27%, O 18%"}, {"frequency_cm-1": 116, "symmetry": "B2", "area_percent_of_strongest": 1, "kinetic_energy_and_motion": "F 38%, I 29%, O 20%"}, {"frequency_cm-1": 120, "symmetry": "B1", "area_percent_of_strongest": 1, "kinetic_energy_and_motion": "F 47%, Rb 39%; turns IO₂F₂ groups"}, {"frequency_cm-1": 123, "symmetry": "A1", "area_percent_of_strongest": 10, "kinetic_energy_and_motion": "F 67%, O 28%; turns IO₂F₂ groups"}, {"frequency_cm-1": 123, "symmetry": "A2", "area_percent_of_strongest": "<1", "kinetic_energy_and_motion": "F 61%, Rb 22%; turns IO₂F₂ groups"}, {"frequency_cm-1": 132, "symmetry": "B2", "area_percent_of_strongest": "<1", "kinetic_energy_and_motion": "O 62%, F 23%; turns IO₂F₂ groups"}, {"frequency_cm-1": 146, "symmetry": "B1", "area_percent_of_strongest": "<1", "kinetic_energy_and_motion": "O 74%, F 22%; turns IO₂F₂ groups"}, {"frequency_cm-1": 182, "symmetry": "A1", "area_percent_of_strongest": "<1", "kinetic_energy_and_motion": "F 76%; bends IO₂F₂ groups"}, {"frequency_cm-1": 183, "symmetry": "A2", "area_percent_of_strongest": "<1", "kinetic_energy_and_motion": "F 74%; bends IO₂F₂ groups"}, {"frequency_cm-1": 186, "symmetry": "B1", "area_percent_of_strongest": "<1", "kinetic_energy_and_motion": "F 72%; bends IO₂F₂ groups"}, {"frequency_cm-1": 186, "symmetry": "A1", "area_percent_of_strongest": "<1", "kinetic_energy_and_motion": "F 72%, I 21%; bends IO₂F₂ groups"}, {"frequency_cm-1": 191, "symmetry": "B2", "area_percent_of_strongest": "<1", "kinetic_energy_and_motion": "F 67%, O 20%; bends IO₂F₂ groups"}, {"frequency_cm-1": 205, "symmetry": "A2", "area_percent_of_strongest": "<1", "kinetic_energy_and_motion": "F 62%, I 28%; bends IO₂F₂ groups"}, {"frequency_cm-1": 209, "symmetry": "B1", "area_percent_of_strongest": "<1", "kinetic_energy_and_motion": "F 64%, I 21%, O 15%; bends IO₂F₂ groups"}, {"frequency_cm-1": 222, "symmetry": "B2", "area_percent_of_strongest": "<1", "kinetic_energy_and_motion": "F 65%, I 25%; bends IO₂F₂ groups"}, {"frequency_cm-1": 302, "symmetry": "B2", "area_percent_of_strongest": 6, "kinetic_energy_and_motion": "O 76%, F 23%; bends IO₂F₂ groups"}, {"frequency_cm-1": 304, "symmetry": "A1", "area_percent_of_strongest": 24, "kinetic_energy_and_motion": "O 73%, F 27%; bends IO₂F₂ groups"}, {"frequency_cm-1": 305, "symmetry": "A2", "area_percent_of_strongest": 6, "kinetic_energy_and_motion": "O 75%, F 24%; bends IO₂F₂ groups"}, {"frequency_cm-1": 307, "symmetry": "B1", "area_percent_of_strongest": "<1", "kinetic_energy_and_motion": "O 74%, F 25%; bends IO₂F₂ groups"}, {"frequency_cm-1": 332, "symmetry": "A1", "area_percent_of_strongest": 14, "kinetic_energy_and_motion": "O 78%; bends IO₂F₂ groups"}, {"frequency_cm-1": 337, "symmetry": "B1", "area_percent_of_strongest": 3, "kinetic_energy_and_motion": "O 72%, F 22%; bends IO₂F₂ groups"}, {"frequency_cm-1": 339, "symmetry": "A2", "area_percent_of_strongest": 1, "kinetic_energy_and_motion": "O 68%, F 27%; bends IO₂F₂ groups"}, {"frequency_cm-1": 340, "symmetry": "B2", "area_percent_of_strongest": 1, "kinetic_energy_and_motion": "O 68%, F 27%; bends IO₂F₂ groups"}, {"frequency_cm-1": 343, "symmetry": "A1", "area_percent_of_strongest": 3, "kinetic_energy_and_motion": "O 72%, F 22%; bends IO₂F₂ groups"}, {"frequency_cm-1": 345, "symmetry": "B1", "area_percent_of_strongest": 3, "kinetic_energy_and_motion": "O 76%, I 17%; bends IO₂F₂ groups"}, {"frequency_cm-1": 350, "symmetry": "A2", "area_percent_of_strongest": 1, "kinetic_energy_and_motion": "O 83%; bends IO₂F₂ groups"}, {"frequency_cm-1": 351, "symmetry": "B2", "area_percent_of_strongest": 1, "kinetic_energy_and_motion": "O 77%, I 17%; bends IO₂F₂ groups"}, {"frequency_cm-1": 392, "symmetry": "A1", "area_percent_of_strongest": "<1", "kinetic_energy_and_motion": "F 67%, I 29%; stretches I–F antisymmetrically"}, {"frequency_cm-1": 402, "symmetry": "A2", "area_percent_of_strongest": "<1", "kinetic_energy_and_motion": "F 72%, I 26%; stretches I–F antisymmetrically"}, {"frequency_cm-1": 416, "symmetry": "B2", "area_percent_of_strongest": "<1", "kinetic_energy_and_motion": "F 85%; stretches I–F"}, {"frequency_cm-1": 416, "symmetry": "B1", "area_percent_of_strongest": "<1", "kinetic_energy_and_motion": "F 79%, I 19%; stretches I–F"}, {"frequency_cm-1": 446, "symmetry": "A2", "area_percent_of_strongest": 2, "kinetic_energy_and_motion": "F 94%; stretches I–F"}, {"frequency_cm-1": 446, "symmetry": "B1", "area_percent_of_strongest": "<1", "kinetic_energy_and_motion": "F 90%; stretches I–F"}, {"frequency_cm-1": 450, "symmetry": "B2", "area_percent_of_strongest": 1, "kinetic_energy_and_motion": "F 79%, I 17%; stretches I–F"}, {"frequency_cm-1": 457, "symmetry": "A1", "area_percent_of_strongest": 19, "kinetic_energy_and_motion": "F 98%; stretches I–F symmetrically"}, {"frequency_cm-1": 789, "symmetry": "A1", "area_percent_of_strongest": 67, "kinetic_energy_and_motion": "O 87%; stretches I–O antisymmetrically"}, {"frequency_cm-1": 796, "symmetry": "B1", "area_percent_of_strongest": 40, "kinetic_energy_and_motion": "O 89%; stretches I–O"}, {"frequency_cm-1": 805, "symmetry": "A2", "area_percent_of_strongest": "<1", "kinetic_energy_and_motion": "O 88%; stretches I–O"}, {"frequency_cm-1": 812, "symmetry": "A1", "area_percent_of_strongest": 100, "kinetic_energy_and_motion": "O 91%; stretches I–O symmetrically"}, {"frequency_cm-1": 833, "symmetry": "B2", "area_percent_of_strongest": 2, "kinetic_energy_and_motion": "O 86%; stretches I–O antisymmetrically"}, {"frequency_cm-1": 842, "symmetry": "A2", "area_percent_of_strongest": "<1", "kinetic_energy_and_motion": "O 89%; stretches I–O"}, {"frequency_cm-1": 847, "symmetry": "B2", "area_percent_of_strongest": 2, "kinetic_energy_and_motion": "O 91%; stretches I–O symmetrically"}, {"frequency_cm-1": 853, "symmetry": "B1", "area_percent_of_strongest": 2, "kinetic_energy_and_motion": "O 88%; stretches I–O"}], "optical_modes_by_where_symmetry_allows_them": {"Raman": "18A2", "Raman and infrared": "17A1 + 17B1 + 17B2"}, "mean_electronic_permittivity": 2.56}, "structure": {"cell": {"a": 8.529, "b": 6.189, "c": 8.615}, "sites": [["Rb", "4a", 0.2096, 0.0343, 0], ["I", "4a", 0.0046, 0.4452, 0.2792], ["O", "4a", 0.034, 0.6335, 0.9747], ["O", "4a", 0.2028, 0.3569, 0.2571], ["F", "4a", 0.0692, 0.852, 0.7052], ["F", "4a", 0.0725, 0.7412, 0.3491]], "relaxed_in": "r²SCAN", "starting_structure": "a calculated one from the Materials Project"}, "ground_state": {"method": "r²SCAN", "program": "dft", "energy_above_hull_meV_per_atom": 0, "magnetic_order": "none"}, "notes_on_the_results": {"notes": ["Its lines under 50 cm⁻¹ aren't counted among the strongest, in the shares or in the efficiencies. They lie close to the laser's own line, and their areas go nearly as the inverse square of an unsure frequency. As calculated, and in percent of the strongest line above 50 cm⁻¹, those areas are 2 at 28, 27 at 41, 4 at 46 and 2 at 46 cm⁻¹.", "The line at 789 cm⁻¹ is 67% as strong as the strongest, so the calculation's error could make them change places.", "In the vibration at 812 cm⁻¹, with the largest move of an atom taken as 0.1 Å, the first-order changes of length include +0.07 to +0.11 Å for I–O (1.78 to 1.79 Å long) and −0.04 to −0.01 Å for Rb–O (2.91 to 3.45 Å long, and changing most at 2.91).", "For the three strongest lines above 50 cm⁻¹, the sites with at least 15% of the kinetic energy are: O1 (65%) and O2 (26%) in the A1 line at 812 cm⁻¹; O2 (63%) and O1 (24%) in the A1 line at 789 cm⁻¹; O2 (89%) in the B1 line at 796 cm⁻¹. An element's sites are numbered in the structure's order.", "Polar modes are given at their transverse frequencies, with only the Raman area that is scattered within about 15 cm⁻¹ of those. Their longitudinal and oblique waves scatter at other frequencies, up to 858 cm⁻¹, and are left out of the lines, the total and the shares."]}, "run_times": {"this_property": ["r²SCAN DFPT Γ-point phonons, permittivity and Born charges with their ground state (24 atoms, 24 k-points, further k-points of its own for the field's response): 1.8 min on 16 vCPUs (AMD EPYC).", "r²SCAN DFPT Raman tensors and χ⁽²⁾ with their ground state (24 atoms, 12 k-points, 36-point k-mesh for the density and further k-points of its own for the field's response): 1.9 min on 16 vCPUs (AMD EPYC).", "Together these used 58 vCPU-minutes."]}}